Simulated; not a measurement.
{"formula": "CaCu2O4", "space_group": "I4_1/a", "property": "point defect", "of": {"defect": "Cl on O's site"}, "method": {"name": "r²SCAN supercell at one k-point, searched from several starting structures in PBEsol, relaxed in VASP, given its energies by single points in our DFT code, corrected for its size, and set against HSE06's band edges", "program": "VASP 6.6.1 for the supercells' structures, with our DFT code for their energies, our DFT code for the band edges and the permittivity, and pydefect 0.10.1 for the correction", "known_error": "Twenty donors' levels were 0.15 eV from measured ones on average, but the seven deeper than 0.1 eV were 0.4 off and the worst 1.4; formation energies were 0.5 eV off for Schottky and Frenkel pairs, nearly all in halides, and a like calculation of neutral oxygen vacancies was 0.8 eV off. All those tests but the oxygen vacancies' had VASP's energies for the supercells, and not our DFT code's. The cells weren't relaxed again in our DFT code, which would usually change the energies only slightly."}, "notes": ["Charges from +1 to −1 were calculated, in a supercell of 84 atoms whose images lie 10.2 Å apart. There, at one mean-value k-point, away from Γ, VASP relaxed ten defect structures with PBEsol, and then, with r²SCAN, the best at each charge that the defect held. A relaxation stops, often at its first step in the second functional, once it is predicted to gain under 4 meV more in the first or 8 meV in the second, and that gain is counted. One that runs out of steps may have up to 50 meV left. The size correction (after Kumagai and Oba) uses a static permittivity of 10.1 to 14.5 by axis.", "Only the nearest neighbours are listed, so longer bonds may be left out.", "The remaining notes are on the crystal's structure and ground state.", "In our tests on oxides and fluorides of Cu or Ag that is beyond divalent, the gap in r²SCAN was typically 45 to 65% narrower than HSE06's, which may itself be too wide."], "caution": "Some of these results are doubtful; see the notes after them.", "structure": {"origin_choice": 2, "cell": {"a": 5.706, "c": 9.391}, "sites": [["Ca", "4a", 0, 0.25, 0.125], ["Cu", "8d", 0, 0, 0.5], ["O", "16f", 0.1423, 0.0246, 0.3257]], "relaxed_in": "r²SCAN", "starting_structure": "a calculated one from the Materials Project"}, "values": {"host_band_gap_eV": 2.27, "stable_charges": [1, 0], "further_charges_may_be_stable": true, "transition_levels": [{"charges": "+1/0", "above_valence_band_eV": null, "below_conduction_band_eV": null}], "formation_energy_with_fermi_level_at_valence_band_top_eV": {"+1": 0.56, "0": null}, "formation_energy_with_fermi_level_in_mid_gap_eV": 1.7, "growth_for_these_energies": {"chemical_potentials_from_elements_at_0_K_eV": {"Cl": -1.4, "O": -0.88}, "in_equilibrium_with": ["solid CaCu₃O₄ from the Materials Project", "solid Ca₂CuO₃ from the Materials Project", "solid Ca₃Cu₂O₄Cl₂ from the Materials Project"]}, "unpaired_electrons": {"+1": 0, "0": 1}}, "ground_state": {"method": "r²SCAN", "program": "our DFT code", "energy_above_hull_meV_per_atom": 0, "magnetic_order": "none"}, "notes_on_the_results": {"notes": ["Aligned by the mean electrostatic potential, HSE06's valence-band top lies 0.99 eV below r²SCAN's, and its conduction-band bottom 0.36 eV above r²SCAN's, whose gap is 0.91 eV with the supercell's settings. Unless it is said below, a deep level stays put while those edges move, so its depth changes by that edge's shift.", "The formation energies and levels are from single points in our DFT code with r²SCAN, at the same k-point, on the structures that VASP relaxed: the perfect cell's and the defect's at charges of +1 and 0, and also as the trapped electron distorts it. The elements' energies are our DFT code's too, as the chemical potentials are. The structures, the spins, the orbitals that decide which states count and the relaxation that follows a capture are VASP's. So are r²SCAN's own gap and band edges above.", "It isn't known whether the defect can turn negative.", "At a charge of +1, it has 2 Cu at 2.12 Å and 2 Ca at 2.60 to 2.66 Å, where O had 2 Cu at 1.83 Å and 2 Ca at 2.42 to 2.46 Å. At a charge of 0 the defect has the localised electron. 19% of its orbital is on one Cu, with 9% on another Cu and 6% on one O nearby. The first Cu's 3 bonds to O, of 1.79 to 1.84 Å, lengthen by 0.03 Å, and its bond to Cl, of 2.11 Å, lengthens by 0.01 Å.", "By these energies the crystal can't form from O₂ at 1000 K and 1 bar (−1.10 eV for O), so the growth that needs the least of that gas is taken, whether or not it is the best.", "The following capture's numbers are only for information, and aren't settled, since the energy of one of its two charges isn't. At a charge of 0 the defect can capture a hole from the valence-band top, which frees 1.85 eV. The atoms then move, by 0.7 amu^½ Å in mass-weighted distance, and give 0.12 eV to phonons, so the emission peaks at 1.74 eV. Of that relaxation, 0.06 eV is the correction for the cell's size, mostly for the ions' polarisation beyond it. The motion and its forces are only those within the cell. They relax too little within the cell for the phonons' energy to be told from noise, but by a classical estimate the band is 0.18 eV wide at half its height at 300 K. As it came, that energy is 57 meV, for a Huang–Rhys factor of 2.0, which is only for information. The two states' parabolas cross 6.5 eV up, which is the classical barrier to capture without light. Any error in HSE06's gap passes into these energies.", "At a charge of −1 the extra electrons spread widely from each of the search's usual starting structures that settled in PBEsol, whose conduction band lies too low. So four distorted starting structures were relaxed again at a k-point where that band lies 0.21 eV higher. None gave a settled structure with those electrons localised in the gap. A DX centre isn't ruled out.", "At a charge of 0 the electron is loosely trapped. In our tests such ones came out up to 1.1 eV deeper than in HSE06, so that charge's energy and levels aren't settled.", "These numbers aren't settled, and are only for information. With the Fermi level at the valence-band top, the formation energy came out at 2.42 eV at a charge of 0. A localised carrier's energy is from an orbital of the distorted cell without it, and moves with its band edge from r²SCAN to HSE06. Counted from the valence-band top, the runs put the level (+1/0) at 1.85 eV.", "The supercell's shape and volume were held, and the strain around this Cl reaches its images, so the formation energies may be too high or too low.", "The remaining notes are on the crystal's structure and ground state.", "Learned potentials relaxed some other structures of this formula and put them higher, and DFT didn't calculate them, so one may still be lower."]}, "run_times": {"this_property": ["Our DFT code, r²SCAN single point, 5 runs: from 4 s (14 atoms, 4×4×4 k-mesh) to 53 s (84 atoms, 1 k-point, spin-polarised) on 4 vCPUs, summing to 2.1 min.", "Our DFT code, HSE06 single point with band energies (14 atoms, 5×5×5 k-mesh, bands at 2 k-points): 71 s on 16 vCPUs (AMD EPYC).", "Our DFT code, r²SCAN single point with band energies, 2 runs (14 atoms, 5×5×5 k-mesh): 11 s (bands at 16 k-points) and 27 s (bands at 4 k-points) on 4 vCPUs.", "Our DFT code, r²SCAN DFPT Γ-point phonons, permittivity and Born charges with their ground state (14 atoms, 144 k-points, further k-points of its own for the field's response): 92 s on 16 vCPUs (AMD EPYC).", "pydefect, finite-size charge corrections, 13 runs: 1 to 3 s each on 4 vCPUs (AMD EPYC), summing to 28 s.", "Its runs, timed or not, include those on the perfect crystal, and any on an element, but not those behind its hull of competing phases."]}}